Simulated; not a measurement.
{"formula": "In3VO6", "space_group": "R-3", "property": "magnetocrystalline anisotropy and orbital moments", "method": {"name": "r²SCAN with spin–orbit coupling, by second variation with a local stand-in for r²SCAN's exchange–correlation kernel in the spins' response", "program": "dft", "known_error": "On insulators with first-row d³ or high-spin d⁵ ions in our tests, it missed the measured anisotropy by up to 0.35 meV per magnetic atom."}, "notes": ["These values belong to the calculated collinear order, which may well not be the real one, and another order would have others.", "The finest k-mesh has 1,280 points, with 140 empty bands and a smearing of 0.1 eV.", "An element's sites are numbered as they come in the structure.", "The remaining notes are on the crystal's structure and ground state.", "In our tests on oxides, the gap in r²SCAN with a U missed measured ones by 0.5 eV on average, and was about as often too wide as too narrow.", "r²SCAN+U can choose the wrong magnetic order, or give one to a crystal that really has none."], "caution": "Some of these results are doubtful; see the notes after them.", "structure": {"cell": {"a": 9.013, "c": 10.575}, "sites": [["In", "18f", 0.0421, 0.2676, 0.2061], ["V", "3a", 0, 0, 0], ["V", "3b", 0, 0, 0.5], ["O", "18f", 0.0246, 0.2061, 0.4023], ["O", "18f", 0.0261, 0.186, 0.8807]], "relaxed_in": "r²SCAN+U (U = 1 eV on V)", "starting_structure": "a calculated one from the Alexandria database"}, "values": {"anisotropy_constant_MJ_per_m3": null}, "ground_state": {"method": "r²SCAN+U", "program": "dft", "energy_above_hull_meV_per_atom": 31, "magnetic_order": "ferromagnetic", "kind_of_order_is_decided_in_this_method": false}, "notes_on_the_results": {"notes": ["None of the figures below is given as a value, since r²SCAN loses the gap that the crystal has in its ground state.", "Spin–orbit coupling is added to the collinear state by second variation. In r²SCAN the spin moments within atomic spheres are V1 1.53, V2 1.56 μB. This calculation leaves out the U, so its moments and gap differ from the ground state's. The net spin moment gives μ₀M = 0.19 T.", "The easy axis comes out as c. Spins at right angles to it, along a, cost 0.292 meV per magnetic atom more, so K = 0.377 MJ/m³, to within about 0.331 from the k-points and their smearing.", "Orbital moments within atomic spheres, in second variation, with the spins along c and then along a, and positive where parallel to the atom's spin: V1 −0.025 and −0.037; V2 −0.113 and −0.041 μB.", "The remaining notes are on the crystal's structure and ground state.", "The magnetic order is undecided, since the lowest states are too close to rank with confidence.", "The gap depends on the order: in r²SCAN+U and on the same k-points, another state, with a net moment of 1.0 μB per formula unit, has a gap that is 0.13 eV wider."]}, "run_times": {"this_property": ["r²SCAN single point with force-theorem magnetic anisotropy, 3 runs (20 atoms, spin-polarised): from 30 s (54 k-points) to 3.1 min (160 k-points, 1,280-point k-mesh for the non-self-consistent bands) on 16 vCPUs (AMD EPYC), summing to 4.6 min.", "pymatgen, Ewald sums of magnetic dipoles: 1 s on 4 vCPUs (AMD EPYC).", "Together these used 74 vCPU-minutes."]}}